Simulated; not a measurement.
{"title": "Electromigration: the electrons' wind on Al as it jumps into a vacancy of Al5Mo", "method": "Plane-wave PAW DFT, at 570 eV with a Fermi–Dirac smearing of 0.1 eV and no spin–orbit coupling, in a cell of 192 sites at the cold lattice. r²SCAN relaxed this named jump's ends, from shaken starts, and its path, by a nudged elastic band of five images that also tried three routes to the side, and searched its start and top for lower electronic states. Other routes through the crystal weren't searched here. On a spline through that band, and with no further relaxation, 9 images gave self-consistent Hamiltonians on 4×4×4 k-points, which the program projected on s, p and d orbitals on 2×2×2. The highest energy is that of a parabola through the top three. The wind is from our own script, and not from that program. It sets each Hamiltonian into the infinite crystal, solves for the scattered waves at the Fermi level (broadened by 0.06 eV) to all orders, fills them as a current would with one relaxation time for all, and sums their work on the atom and its yielding neighbours. Between images it interpolates the Hamiltonians by a cubic, and takes more points of that wherever the force peaks. PBEsol, RPBE and LAK take the same path, scaled to each one's own volume of the crystal, and start from the same spin state. This is a jump in the bulk, whereas atoms in a thin line mostly move along its boundaries and faces. LAK's energies aren't given.", "our tests": "From cells of 64 sites to ones of 108 or 125, r²SCAN's K changed by 1 to 11% for the own atoms of Al, Cu and Mo, by 9 µΩ·cm (over half of a value near zero) for Rh's, and by 40% for Ni in NiAl. From about 100 sites to twice as many, it changed by 7% for that jump and by 4% for one of Al in CuAl2. Twice as many images changed it by 2% or less for Mn in Cu and Nb in Al3Nb, by 3 and 12 µΩ·cm (17% and nearly all, of values near zero) for Ir in IrAl and Rh in RhSi, and by 6 to 48% for Co in Cu, Rh, Ir, W and Co2Si, whose electronic state seems to switch on the way. A band of 11 images changed it by at most 5% in five crooked jumps, and twice the broadening raised Mo's by 11%. On unrelaxed jumps in PBEsol, a rough second route through the program's own linear response gave the force at the top within about 15% in Cu and Al and 35% in Mo. The single relaxation time is untested, and matters most where electrons and holes nearly cancel.", "lab check": "This method missed its lab check. Against 14 firmly measured effective charges times resistivities, nearly all in noble or simple metals, the main method had the wrong sign in 1 (sodium, whose cold cell distorted), and erred by a factor of 1.7 on average, with a wrong sign counted as tenfold. Against 14 less certain ones it had the wrong sign in 4, and the factor was 3.3. In transition metals its sign was wrong in 3 of 4. Most measurements include the direct force, and laboratories differ severalfold. We found none for Ru, Mo, Rh, Ir, W or a compound.", "host": {"formula": "Al5Mo", "structure": "space group R-3c", "space group": "R-3c (167)", "a, b and c in r²SCAN, Å": [4.904, 4.904, 26.216]}, "jump": {"sites": "from the Al site 12c to the Al site 18e", "length, Å": 2.76, "in units of a, b and c": [0.32, 0.33, -0.09], "its path, in r²SCAN": "With its copies this jump leads only within layers. By itself it then carries matter only that way, so K along the jump needn't be that of the drift."}, "result": {"about": "K is the current's work over the whole jump, divided by the jump's length, the charge e and the current density. It's negative where the atom is pushed along the electrons' flow, towards the anode, and K over the metal's resistivity is the wind's part of this jump's effective charge Z*. The field's direct force isn't in it. An element's measured Z* combines all the jumps that carry it through the crystal, and a solute's also has the flow of vacancies around it.", "the wind's coefficient K, in µΩ·cm, for a current along the jump": {"r²SCAN": -5, "PBEsol": -3, "RPBE": -4, "LAK": -7}, "K with the Fermi level 0.05 eV lower and higher, in r²SCAN": [-6, -3], "direction": "The direction is uncertain, as a value lies within 20 µΩ·cm of zero or changes sign with the Fermi level. K's real sign may be the opposite, since this method often had the wrong sign against the few, uncertain measurements in transition metals.", "K for other currents, over the jump's length in their direction, in r²SCAN": {"along c": -1, "across c": -13}, "the size of its mean force at 10 MA/cm², in r²SCAN, eV/µm": 0.005, "the highest energy over the start, with no current, eV": {"r²SCAN": 0.96, "PBEsol": 0.87, "RPBE": 0.83}, "rates": {"about": "The common logarithm of (kT/h) exp(−E/kT), per second, for this jump once the vacancy is there, with the highest energy as E. The prefactor is assumed, so it may be a power of ten or two off. In our tests, larger cells changed such barriers by up to 7%, or by up to about 2.5 powers of ten at 105 °C.", "105 °C": {"r²SCAN": 0.1, "PBEsol": 1.3, "RPBE": 1.8}, "400 °C": {"r²SCAN": 6.0, "PBEsol": 6.6, "RPBE": 6.9}}, "the highest energy over the end, for the jump back, eV": {"r²SCAN": 0.75, "PBEsol": 0.66, "RPBE": 0.65}}, "along the path, in r²SCAN": {"the atom's progress along the jump at each image, Å": [0.07, 0.32, 0.63, 0.99, 1.35, 1.72, 2.08, 2.42, 2.69], "energy at each image, eV": [0.0, 0.12, 0.42, 0.77, 0.96, 0.89, 0.61, 0.32, 0.21], "K in each stretch between images, µΩ·cm": [-1, -7, -15, -23, -22, -9, 15, 34], "its nearest atoms in r²SCAN, Å": {"at the start": ["1 Al at 2.69", "2 Al at 2.70", "2 Al at 2.72", "1 Al at 2.75", "1 Al at 2.79", "1 Mo at 2.80", "1 Al at 2.86", "1 Mo at 2.86", "1 Mo at 2.87"], "at the top": ["1 Al at 2.50", "1 Al at 2.52", "1 Mo at 2.57", "1 Al at 2.58"]}, "the whole defect's resistivity, µΩ·cm per at.%": {"by our script, with Ziman's formula, along the jump": {"at the start": 11.1, "at the middle image": 12.5}, "at the start, as a mean over directions": {"by that formula": 11.2, "by the program's own solver, in r²SCAN": 11.4}}}, "series": ["The electrons' wind on the host atoms in conductors for wiring"], "structures, in r²SCAN": {"crystal": {"primitive vectors, Å": [[-4.9036, 0.0, 0.0], [2.4518, -4.2467, 0.0], [2.4518, 1.4156, 8.7385]], "atoms, Å": ["Al 0 -2.8311 0.0601", "Al -1.6847 0 6.5539", "Al 1.6847 -2.8311 2.1846", "Al 0 -2.8311 4.3092", "Al -0.8423 -1.3721 2.1846", "Al 0 0 8.6784", "Al 0.8423 -1.459 6.5539", "Al 0 0 4.4294", "Al -3.2941 -0.0434 2.1846", "Al 3.2941 -2.7877 6.5539", "Mo 2.4518 -1.4156 4.3693", "Mo 0 0 0"], "supercell, in primitive vectors": [[2, -1, 1], [-2, -1, 1], [-2, -3, -1]]}, "the jump's two sites, Å": [[-0.0, -2.8311, 0.0601], [0.7671, -1.4156, -2.1846]], "the atom and its nearest at the start, from its first site": ["Al 0.001 0.077 -0.036", "Al -1.522 0.015 -2.258", "Al 0.866 -1.187 -2.261", "Al 2.328 1.441 -0.238", "Al -0.849 1.46 2.143", "Al 1.673 0.012 2.111", "Al -0.827 -1.443 2.103", "Al -2.44 1.428 -0.123", "Mo -0.036 2.877 0.023", "Mo 2.447 -1.405 -0.06", "Al 0.01 -2.785 -0.15", "Mo -2.456 -1.409 -0.063", "Al -1.522 2.817 -2.232", "Al 1.607 2.796 2.129", "Al -3.22 0.004 2.125", "Al 1.608 -2.787 2.122", "Al 3.319 -0.015 -2.241", "Al -1.668 -2.808 -2.251", "Al 0.001 -0.004 4.247", "Mo -0.036 -0.045 -4.513", "Al 0.866 4.019 -2.229"], "the atom and its nearest at the top, from its first site": ["Al 0.48 0.713 -1.157", "Al 2.578 1.535 -0.084", "Al 0.853 -1.494 -2.317", "Mo 0.017 2.957 0.002", "Al -1.677 -0.142 -2.284", "Al 3.238 -0.008 -2.244", "Al -1.497 2.792 -2.231", "Al -2.342 1.349 -0.144", "Mo 2.468 -1.404 -0.1", "Mo -0.018 -0.03 -4.434", "Al 1.61 0.06 1.99", "Al -0.811 1.416 2.049", "Al 0.862 4.121 -2.239", "Al -0.022 -2.746 -0.147", "Al 2.354 1.418 -4.272", "Al 3.305 2.88 -2.249", "Mo -2.544 -1.474 -0.073", "Al 0.018 2.785 -4.459", "Al -0.799 -1.387 2.009", "Al 1.604 2.814 2.147", "Al 2.46 4.288 0.003"]}, "run_times": ["r²SCAN relaxation of the perfect crystal (12 atoms): 57 s on 8 vCPUs (AMD EPYC).", "r²SCAN relaxations and nudged elastic band in the DFT code, in which at least one calculation stopped for want of memory (191 atoms): 6,790 s on 16 vCPUs (AMD EPYC 9755).", "r²SCAN relaxations and nudged elastic band in the DFT code (191 atoms): 168 s on one H100.", "r²SCAN single points along a jump, with their models in local orbitals, in the DFT code (191 atoms): 6,722 s on 32 vCPUs (AMD EPYC).", "PBEsol stresses of the perfect crystal, for its volume, in the DFT code (12 atoms): 118 s on 8 vCPUs (AMD EPYC).", "PBEsol single points along a jump, with their models in local orbitals, in the DFT code (191 atoms): 14,462 s on 32 vCPUs (AMD EPYC 9755).", "RPBE stresses of the perfect crystal, for its volume, in the DFT code (12 atoms): 119 s on 8 vCPUs (AMD EPYC).", "RPBE single points along a jump, with their models in local orbitals, in the DFT code (191 atoms): 5,334 s on 32 vCPUs (AMD EPYC).", "LAK stresses of the perfect crystal, for its volume, in the DFT code (12 atoms): 163 s on 8 vCPUs (Intel Xeon).", "LAK single points along a jump, with their models in local orbitals, in the DFT code (191 atoms): 6,500 s on 32 vCPUs (AMD EPYC).", "r²SCAN residual resistivity in the DFT code (191 atoms): 1,380 s on 16 vCPUs (Intel Xeon 6975P-C)."]}